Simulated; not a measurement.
{"material": "amorphous Zn₅₁Al₂₈In₂₁ oxide", "family": "amorphous oxide semiconductors", "design": {"base": "Zn", "second": "In", "second_percent": 21, "third": "Al", "third_percent": 28, "fourth": null, "fourth_percent": 0}, "nominal_atomic_percent": {"Al": 12.47, "In": 9.35, "O": 55.46, "Zn": 22.72}, "method": "One cell of this glass, which learned potentials quenched from the melt and DFT then relaxed. One cell's values scatter about the glass's. Springs kept the hot anions from pairing. So fast a quench leaves more disorder than a real glass has, and the composition may really crystallise or unmix. VASP then calculated the cells in r²SCAN+rVV10 at one k-point, without spin. A cell counts as relaxed if no force is over 0.15 eV/Å. A learned potential proposes how the ions follow a strain or a field, and directions in which it slides are pinned. That can leave one cell's modulus a fifth too high. The moduli are Voigt's averages, an upper bound. Neighbours are counted within 1.32 times the cation's usual distance to its three nearest anions, and their means are over the cations. The mean bond length averages each kind of bond's median. The formation energy is from the elements' crystals and molecules, whose runs had their own cutoff and k-meshes, with no correction. The electrons' responses are plain r²SCAN's. ε∞ is from our DFT code, by perturbation theory on a 3×3×3 mesh, with the cells as VASP had relaxed them. The ions' part of κ is VASP's, with Born charges from a finite field at one k-point. The spectrum is VASP's, of independent electrons on a 3×3×3 mesh, with the empty bands raised by HSE06's shift. Tauc's line is fitted where α is 30,000 to 200,000 per cm, and no gap is given where it ends well below the cells' lowest transitions. The index is at 633 nm, from our DFT code's ε∞, with that spectrum's dispersion.", "check_against_measurements": {"summary": "Against measurements on dense films and bulk glasses of oxides and oxynitrides, this method's mean error, and its root-mean-square error in a change, were: density 1% low and 5% (45 cases); Young's modulus 18% low and 21% (29 cases); index 1% high and 3% (34 cases); dielectric constant κ 3% low and 37% (76 cases); Tauc gap 13% low and 23% (31 cases, and 1 with no value). Over amorphous materials of all sorts, they were 1% high and 2% for 50 bond lengths, and 1% high and 13% for 53 coordination numbers. No formation energy or thermal conductivity was compared. Those cases had ε∞ from VASP's finite field at one k-point, so the index and κ with our DFT code's ε∞ haven't been compared with measurements.", "properties": {"density": {"bar": "met", "least_change_taken_as_resolved": "12%"}, "Young's modulus": {"bar": "missed, with an error in a change of 21% (23% among films), against a bar of 11% and 64% for predicting no change", "least_change_taken_as_resolved": "26%"}, "refractive index": {"bar": "missed, with an error in a change of 4.1% among films, against a bar of 3.5% and 19% for predicting no change", "least_change_taken_as_resolved": "7%"}, "dielectric constant κ": {"bar": "missed, with an error in a change of 37% (45% among films), against a bar of 15% and 90% for predicting no change", "least_change_taken_as_resolved": "57%"}, "mean bond length": {"bar": "missed, with an error in a change of 2.7% among films, against a bar of 2% and 22% for predicting no change", "least_change_taken_as_resolved": "4%"}, "mean coordination number": {"bar": "missed, with an error in a change of 13% (15% among films), against a bar of 10% and 69% for predicting no change", "least_change_taken_as_resolved": "17%"}}}, "atoms_in_the_cell": {"Al": 13, "In": 9, "O": 56, "Zn": 23}, "density_g_per_cm3": 5.101, "youngs_modulus_gpa": 105.49, "mean_coordination": 4.533, "mean_bond_length_angstrom": 1.969, "formation_energy_ev_per_atom": -2.118, "static_dielectric_constant": 11.413, "refractive_index": 1.962, "bulk_modulus_gpa": 95.464, "shear_modulus_gpa": 40.085, "electronic_dielectric_constant": 3.701, "hse06_gap_between_levels_at_gamma_ev": 2.785, "failures": [], "structure_from_the_learned_potential": {"cubic_cell_side_angstrom": 10.764, "positions_angstrom": {"Al": [[10.257, 0.06, 9.721], [5.281, 8.308, 9.101], [9.732, 4.793, 8.951], [2.195, 2.775, 1.712], [4.583, 4.633, 2.647], [0.214, 2.165, 8.61], [8.512, 8.566, 2.147], [0.937, 5.996, 5.506], [6.255, 5.737, 5.167], [3.994, 2.161, 4.126], [8.832, 6.082, 3.655], [4.658, 5.727, 10.464], [10.306, 7.064, 8.003]], "In": [[9.726, 3.8, 5.886], [3.939, 0.086, 6.93], [7.219, 2.947, 3.57], [8.233, 1.014, 6.539], [6.558, 9.04, 6.492], [10.728, 9.696, 6.69], [3.12, 7.864, 1.234], [7.973, 5.863, 0.714], [10.033, 3.235, 1.124]], "O": [[2.043, 9.839, 6.985], [6.878, 9.433, 2.502], [1.214, 4.132, 1.097], [9.574, 5.155, 2.246], [1.846, 2.427, 8.334], [5.899, 3.648, 2.029], [10.115, 8.613, 8.801], [3.293, 3.395, 2.991], [4.189, 3.194, 7.363], [6.165, 9.381, 10.108], [2.861, 6.386, 6.248], [8.898, 5.981, 7.97], [9.957, 5.652, 5.004], [6.85, 7.859, 8.285], [5.439, 2.852, 4.751], [9.417, 10.191, 2.08], [7.59, 4.883, 4.351], [6.371, 5.61, 10.11], [1.493, 6.603, 3.882], [0.381, 5.875, 9.065], [0.173, 10.189, 4.643], [6.664, 7.441, 5.124], [7.573, 0.991, 4.4], [6.318, 1.048, 0.417], [4.112, 8.146, 3.117], [8.899, 7.853, 0.473], [1.722, 9.241, 2.496], [6.347, 0.406, 7.427], [8.606, 10.604, 10.103], [7.439, 6.826, 2.455], [0.891, 10.086, 10.571], [1.134, 4.282, 5.885], [1.334, 6.92, 0.703], [5.836, 5.291, 6.82], [10.358, 0.608, 8.014], [9.545, 7.738, 3.346], [9.012, 4.4, 10.457], [2.82, 1.546, 5.292], [4.048, 5.689, 1.353], [3.773, 9.844, 0.91], [10.569, 1.806, 10.314], [4.173, 7.381, 10.086], [10.039, 3.441, 7.968], [4.032, 0.7, 8.966], [8.599, 9.752, 6.387], [1.104, 1.613, 2.477], [10.059, 1.874, 5.169], [7.819, 3.014, 6.557], [4.863, 5.594, 4.076], [8.67, 2.174, 2.197], [5.001, 9.982, 5.285], [0.435, 7.438, 6.556], [4.506, 0.888, 2.989], [3.221, 2.123, 0.434], [3.518, 4.815, 9.451], [4.489, 8.786, 7.634]], "Zn": [[0.077, 8.149, 10.639], [8.17, 0.712, 0.992], [8.072, 8.811, 9.594], [5.003, 2.083, 1.259], [1.035, 1.226, 4.523], [3.887, 5.146, 7.391], [3.399, 6.852, 4.378], [3.531, 2.679, 9.214], [5.985, 7.815, 3.329], [9.334, 0.433, 3.803], [6.989, 5.927, 8.216], [3.404, 10.057, 2.97], [1.798, 5.325, 10.273], [5.935, 3.159, 6.628], [2.341, 3.029, 6.582], [5.685, 10.003, 1.062], [6.075, 10.719, 3.91], [0.655, 5.841, 2.257], [0.585, 10.62, 1.731], [2.8, 0.132, 10.358], [0.492, 8.469, 3.757], [2.752, 8.118, 6.997], [6.056, 0.482, 9.317]]}}, "structure_relaxed_by_dft": {"cubic_cell_side_angstrom": 10.72, "positions_angstrom": {"Al": [[10.192, 10.572, 9.544], [5.204, 8.287, 9.056], [9.714, 4.81, 8.95], [2.211, 2.791, 1.689], [4.587, 4.638, 2.641], [0.186, 2.106, 8.609], [8.467, 8.512, 2.129], [0.949, 5.992, 5.507], [6.235, 5.701, 5.18], [4.001, 2.169, 4.113], [8.807, 6.053, 3.673], [4.619, 5.696, 10.416], [10.256, 7.112, 8.002]], "In": [[9.661, 3.821, 5.903], [3.89, 0.119, 6.891], [7.22, 2.937, 3.562], [8.248, 0.998, 6.525], [6.513, 9.015, 6.464], [10.678, 9.676, 6.543], [3.106, 7.863, 1.239], [7.901, 5.74, 0.775], [10.035, 3.156, 1.129]], "O": [[2.005, 9.836, 6.908], [6.861, 9.387, 2.497], [1.222, 4.127, 1.07], [9.535, 5.071, 2.294], [1.837, 2.252, 8.292], [5.934, 3.694, 2.009], [10.09, 8.668, 8.803], [3.303, 3.398, 2.976], [4.143, 3.147, 7.312], [6.089, 9.329, 10.092], [2.827, 6.356, 6.232], [8.867, 5.999, 7.971], [9.916, 5.679, 5.04], [6.772, 7.827, 8.247], [5.44, 2.871, 4.736], [9.387, 10.115, 1.997], [7.585, 4.847, 4.392], [6.332, 5.573, 10.083], [1.484, 6.594, 3.877], [0.377, 5.936, 9.073], [0.152, 10.205, 4.53], [6.644, 7.402, 5.13], [7.548, 0.999, 4.408], [6.327, 1.072, 0.399], [4.096, 8.134, 3.113], [8.834, 7.755, 0.468], [1.731, 9.242, 2.463], [6.346, 0.403, 7.373], [8.522, 10.527, 9.971], [7.406, 6.77, 2.478], [0.917, 9.999, 10.477], [1.127, 4.274, 5.869], [1.337, 6.887, 0.753], [5.799, 5.247, 6.821], [10.249, 0.605, 7.904], [9.508, 7.702, 3.323], [8.992, 4.35, 10.439], [2.804, 1.54, 5.24], [4.028, 5.68, 1.353], [3.757, 9.829, 0.909], [10.485, 1.694, 10.281], [4.101, 7.337, 10.023], [10.082, 3.468, 7.977], [4.054, 0.684, 8.926], [8.565, 9.669, 6.319], [1.062, 1.661, 2.416], [10.004, 1.918, 5.132], [7.808, 2.998, 6.647], [4.856, 5.586, 4.074], [8.656, 2.109, 2.21], [4.947, 9.953, 5.247], [0.451, 7.451, 6.556], [4.526, 0.916, 2.965], [3.238, 2.13, 0.428], [3.492, 4.773, 9.399], [4.423, 8.775, 7.594]], "Zn": [[0.06, 8.073, 10.667], [8.183, 0.696, 0.912], [7.96, 8.713, 9.607], [5.027, 2.115, 1.237], [1.014, 1.281, 4.458], [3.859, 5.107, 7.347], [3.388, 6.844, 4.376], [3.511, 2.654, 9.174], [5.953, 7.765, 3.328], [9.28, 0.489, 3.69], [6.958, 5.893, 8.202], [3.403, 10.05, 2.985], [1.803, 5.338, 10.243], [5.921, 3.101, 6.638], [2.282, 2.987, 6.57], [5.657, 10.0, 1.082], [6.075, 10.667, 3.898], [0.652, 5.786, 2.275], [0.59, 10.602, 1.646], [2.792, 0.124, 10.285], [0.495, 8.456, 3.687], [2.693, 8.095, 6.985], [6.08, 0.477, 9.268]]}}, "run_times": ["r²SCAN response to a field in our DFT code, 4 runs (101 atoms): 24 to 26 s each on one H100."]}